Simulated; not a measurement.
{"material": "amorphous SiO₂/largely crystalline HfO₂ with an oxide layer of 50% Ge and 50% Ho", "family": "dipole layers between amorphous silica and largely crystalline hafnia", "design": {"dopant": "Ho", "codopant": "Ge", "share": 50}, "added_cations_1e14_per_cm2": {"Ge": 3.63, "Ho": 3.63}, "method": "Learned potentials made this structure. NEP89 quenched the two films, and PET-MAD relaxed them, and then, with every mass set to 25 u, melted the middle of the stack at 5000 K, held it at 3200 K for 4.5 ps, cooled it to 1400 K in 9 ps and then to 100 K, and relaxed it. r²SCAN in our DFT code at 500 eV (PAW, Γ point, dipole correction) then relaxed it for up to 12 steps, towards 0.12 eV/Å. Atoms tagged 0 stayed where the potentials put them, and those tagged 2 moved as one body. The undoped stacks' and crystalline oxides' values were calculated beforehand in our DFT code, with the same PAW files. A threshold shift is the vacuum step of a blank, which is the same stack with a layer of HfO₂, less this stack's. The learned potential is poor for open 4f shells, so it melted Y in place of Ho, and only the DFT relaxation tells the two apart. There Ho is trivalent, with its 4f electrons held in the core, so their levels are left out of the gap.", "check_against_measurements": "This method missed its check: for six elements, differences between mean shifts were 0.32 V off, where 0.25 was allowed and predicting no change gives 0.44. That supports a large change's direction, and not its size. The other quantities are unchecked. No measured shift was compared for Ge. No measured shift was compared for Ho.", "limits": "There is no silicon channel, gate metal or fixed charge, and the layer was put at the interface by hand. The potentials have no explicit long-range electrostatics. PET-MAD's energies favour large dipoles more than r²SCAN's do, so it probably exaggerates differences between layers. The slab's free faces can set its gap. The melt's height is fixed by an assumed volume for each oxide, which the added thickness mostly repeats.", "note": "This is one small glass. Its step scatters from glass to glass by 0.6 to 1.2 V, depending on the layer, so only the mean of many is a prediction. A state's shares are as our DFT code divides it among the atoms, and another division would give other shares.", "caution": "Some of these results are doubtful; see the notes after them.", "zero_of_the_shifts": "The blank only adds HfO₂ to HfO₂, which should shift nothing, yet its vacuum step lies 0.26 ± 0.05 V from that of the stack with no layer, for an unknown cause. So the zero of these shifts is unsure by about that much, and those from the blank were mostly more negative than the measured ones. This layer's mean shift is negative from the blank and positive from the stack with no layer, so the calculation doesn't show which way it moves a threshold.", "threshold_shift_of_all_cells_V": {"mean": -0.225, "standard_error": 0.069, "cells": 126, "mean_from_the_stack_with_no_layer": 0.033}, "r2SCAN": {"vacuum_step_hafnia_less_silica_eV": -1.208, "slab_gap_eV": 4.537, "highest_filled_state_shares": {"O": 0.95, "Si": 0.0, "Hf": 0.05, "Ho": 0.0, "Ge": 0.0}, "lowest_empty_state_shares": {"O": 0.58, "Si": 0.04, "Hf": 0.19, "Ho": 0.06, "Ge": 0.13}, "threshold_shift_V": -0.616, "largest_force_left_eV_per_angstrom": 0.105, "dopants": {"Ge": {"effective_coordination_number": 4.18, "oxygen_bond_angstrom": 1.789, "share_of_its_oxygens_on_Si": 0.19, "share_of_its_oxygens_on_Hf": 0.62}, "Ho": {"effective_coordination_number": 5.07, "oxygen_bond_angstrom": 2.256, "share_of_its_oxygens_on_Si": 0.42, "share_of_its_oxygens_on_Hf": 0.53}}, "Si_O_Si_bridges": 44, "oxygens_on_one_Si": 8, "O_O_bonds": 0}, "structure_from_the_learned_potentials": {"cell_angstrom": [10.5, 10.5, 29.0], "elements": "O Si O O O O O O Si Si O O O Si O O O Si O O Si O O O Si Si O Si Si Si Si O O O O O O Si Si O Si O Si O O O O O Si Si O O O Si O O O Si O O Si O Si O O Si Si O O O O O Hf O O O Hf O O O O O O O O O Hf O Hf O O O O O O O Hf O O O O O Hf O Hf O O O Hf O Hf Hf Hf O O O Hf O Hf Hf O O O Hf Hf O Hf O Hf O O Hf O O O Hf O Hf Hf Hf O Hf O O Ho O O O Ge O Ge O O O O O O Ho Ge O Ho O O O Ho Ge", "tags": "1100001100011111010100011011000110001000100101011100010010010101011010002121112222112222121221221112211112122222121211112112212221221111121221111111111111111111111111", "positions_angstrom": [[1.468, 4.898, 11.013], [0.711, 1.246, 9.495], [7.84, 9.416, 5.93], [8.157, 5.403, 7.719], [1.144, 0.239, 6.177], [3.814, 4.537, 5.917], [4.229, 7.765, 11.514], [6.802, 0.817, 9.971], [5.002, 1.686, 6.452], [2.759, 5.348, 6.88], [5.724, 2.92, 5.706], [7.734, 2.97, 15.892], [4.59, 10.117, 10.414], [4.378, 9.403, 11.857], [10.298, 3.58, 12.509], [6.616, 6.978, 12.35], [7.448, 3.324, 9.228], [0.136, 4.033, 10.944], [1.737, 1.59, 8.299], [3.018, 9.908, 12.542], [8.158, 5.497, 6.092], [0.932, 2.723, 5.979], [3.029, 6.828, 6.298], [9.4, 4.783, 10.149], [10.087, 8.535, 12.123], [9.995, 9.21, 8.982], [9.787, 8.657, 10.507], [0.851, 2.859, 13.502], [6.322, 9.556, 6.496], [4.019, 7.942, 6.914], [8.679, 4.283, 8.77], [5.566, 5.869, 10.144], [0.564, 7.329, 12.471], [1.177, 5.092, 6.779], [6.14, 9.698, 8.114], [0.122, 8.522, 5.934], [1.696, 1.641, 12.87], [4.744, 5.787, 8.776], [5.435, 4.437, 6.161], [9.903, 0.354, 9.032], [5.739, 7.205, 11.024], [5.652, 0.36, 5.836], [0.051, 3.935, 6.557], [6.768, 4.104, 13.313], [9.838, 3.474, 7.951], [5.574, 2.946, 10.939], [8.956, 8.503, 7.97], [1.598, 0.354, 10.536], [1.647, 0.206, 12.13], [6.232, 2.294, 9.518], [4.578, 7.365, 8.351], [5.369, 8.294, 6.082], [9.338, 4.465, 5.603], [6.928, 8.364, 13.167], [8.583, 6.984, 5.692], [2.973, 9.179, 6.823], [0.268, 2.568, 10.259], [1.333, 9.26, 6.78], [5.412, 1.902, 7.997], [4.367, 4.989, 12.316], [9.041, 8.372, 6.348], [5.794, 9.488, 12.71], [1.845, 1.586, 6.679], [6.522, 8.45, 10.287], [5.596, 4.886, 7.723], [5.363, 3.725, 12.449], [6.045, 9.905, 9.682], [3.397, 1.702, 6.269], [0.291, 9.957, 12.623], [3.217, 5.222, 8.463], [0.969, 8.95, 8.337], [6.674, 5.241, 5.462], [6.3, 7.765, 23.111], [1.136, 1.25, 17.607], [10.257, 6.026, 23.485], [9.153, 6.012, 19.885], [7.88, 9.688, 18.072], [9.109, 2.601, 19.804], [2.198, 9.522, 23.532], [5.003, 9.514, 23.481], [2.517, 4.267, 21.708], [10.298, 4.278, 21.522], [3.862, 9.278, 19.745], [3.955, 4.253, 18.01], [2.199, 6.017, 23.526], [7.773, 0.768, 21.721], [6.299, 0.766, 23.108], [7.445, 9.519, 23.538], [0.043, 4.24, 19.448], [10.304, 0.769, 21.525], [2.244, 9.49, 16.595], [10.249, 2.53, 23.476], [2.523, 0.767, 21.717], [6.475, 6.073, 19.72], [5.054, 7.759, 21.523], [7.776, 7.772, 21.727], [2.699, 2.505, 18.117], [2.017, 7.833, 18.439], [4.398, 5.043, 15.204], [5.046, 4.264, 21.515], [2.193, 2.522, 23.527], [3.934, 2.496, 19.859], [5.288, 0.758, 19.394], [9.169, 9.452, 19.687], [2.677, 5.893, 18.214], [10.306, 7.783, 21.532], [9.334, 4.312, 17.757], [7.77, 4.273, 21.715], [3.637, 6.016, 21.998], [7.44, 2.519, 23.527], [8.888, 6.022, 22.011], [1.049, 4.271, 23.105], [7.924, 5.984, 18.253], [5.052, 0.761, 21.52], [1.153, 9.784, 19.415], [5.002, 6.01, 23.477], [5.37, 7.716, 19.354], [9.188, 0.952, 17.811], [0.148, 7.754, 19.374], [5.154, 6.791, 15.657], [4.998, 2.517, 23.474], [4.543, 2.718, 13.51], [9.594, 7.276, 17.668], [1.055, 7.772, 23.115], [1.05, 0.771, 23.11], [1.161, 5.945, 19.645], [3.639, 9.518, 22.004], [7.445, 6.015, 23.536], [8.883, 2.522, 22.002], [3.933, 6.079, 19.873], [10.255, 9.53, 23.496], [3.634, 2.518, 21.997], [6.37, 9.512, 19.591], [6.632, 0.775, 17.763], [6.417, 2.459, 19.562], [7.788, 2.556, 17.941], [6.977, 7.794, 17.811], [6.295, 4.266, 23.103], [0.013, 0.988, 19.365], [8.892, 9.522, 22.016], [2.524, 7.77, 21.72], [5.334, 4.243, 19.455], [3.655, 0.608, 18.13], [9.189, 5.254, 14.807], [0.102, 0.26, 15.974], [3.431, 7.609, 14.686], [1.441, 4.205, 17.856], [8.731, 9.565, 16.225], [7.593, 4.398, 14.896], [2.976, 2.633, 16.036], [2.625, 9.576, 18.406], [6.779, 4.328, 18.027], [6.647, 8.061, 14.724], [0.439, 8.518, 15.098], [1.694, 6.282, 16.297], [0.17, 2.366, 14.888], [1.237, 2.568, 19.735], [0.306, 4.383, 16.0], [3.612, 3.552, 14.745], [8.586, 8.565, 13.004], [8.921, 7.592, 15.442], [1.952, 4.088, 13.953], [4.418, 7.132, 17.48], [6.993, 5.807, 15.896], [2.462, 6.06, 12.44], [1.99, 7.943, 15.681]]}, "structure_after_r2SCAN": {"cell_angstrom": [10.5, 10.5, 29.0], "elements": "O Si O O O O O O Si Si O O O Si O O O Si O O Si O O O Si Si O Si Si Si Si O O O O O O Si Si O Si O Si O O O O O Si Si O O O Si O O O Si O O Si O Si O O Si Si O O O O O Hf O O O Hf O O O O O O O O O Hf O Hf O O O O O O O Hf O O O O O Hf O Hf O O O Hf O Hf Hf Hf O O O Hf O Hf Hf O O O Hf Hf O Hf O Hf O O Hf O O O Hf O Hf Hf Hf O Hf O O Ho O O O Ge O Ge O O O O O O Ho Ge O Ho O O O Ho Ge", "tags": "1100001100011111010100011011000110001000100101011100010010010101011010002121112222112222121221221112211112122222121211112112212221221111121221111111111111111111111111", "positions_angstrom": [[1.432, 4.9, 10.979], [0.704, 1.243, 9.481], [7.84, 9.416, 5.93], [8.157, 5.403, 7.719], [1.144, 0.239, 6.177], [3.814, 4.537, 5.917], [4.204, 7.759, 11.426], [6.799, 0.825, 9.965], [5.002, 1.686, 6.452], [2.759, 5.348, 6.88], [5.724, 2.92, 5.706], [7.551, 2.834, 15.565], [4.554, 10.124, 10.353], [4.323, 9.39, 11.781], [10.22, 3.538, 12.427], [6.56, 6.977, 12.314], [7.448, 3.324, 9.228], [0.113, 4.037, 10.902], [1.737, 1.59, 8.299], [2.962, 9.852, 12.488], [8.158, 5.497, 6.092], [0.932, 2.723, 5.979], [3.029, 6.828, 6.298], [9.387, 4.805, 10.129], [10.027, 8.513, 12.102], [9.995, 9.21, 8.982], [9.753, 8.661, 10.49], [0.773, 2.783, 13.382], [6.322, 9.556, 6.496], [4.019, 7.942, 6.914], [8.679, 4.283, 8.77], [5.607, 5.867, 10.111], [0.494, 7.296, 12.42], [1.177, 5.092, 6.779], [6.14, 9.698, 8.114], [0.122, 8.522, 5.934], [1.667, 1.603, 12.772], [4.744, 5.787, 8.776], [5.435, 4.437, 6.161], [9.903, 0.354, 9.032], [5.722, 7.213, 10.972], [5.652, 0.36, 5.836], [0.051, 3.935, 6.557], [6.647, 4.044, 13.044], [9.838, 3.474, 7.951], [5.431, 2.94, 10.762], [8.956, 8.503, 7.97], [1.56, 0.296, 10.493], [1.604, 0.156, 12.081], [6.223, 2.287, 9.461], [4.578, 7.365, 8.351], [5.369, 8.294, 6.082], [9.338, 4.465, 5.603], [6.846, 8.385, 13.103], [8.583, 6.984, 5.692], [2.973, 9.179, 6.823], [0.271, 2.572, 10.221], [1.333, 9.26, 6.78], [5.412, 1.902, 7.997], [4.251, 4.966, 12.153], [9.041, 8.372, 6.348], [5.726, 9.506, 12.645], [1.845, 1.586, 6.679], [6.518, 8.469, 10.274], [5.596, 4.886, 7.723], [5.22, 3.686, 12.254], [6.035, 9.922, 9.674], [3.397, 1.702, 6.269], [0.242, 9.937, 12.615], [3.217, 5.222, 8.463], [0.969, 8.95, 8.337], [6.674, 5.241, 5.462], [6.029, 7.576, 22.765], [0.898, 1.029, 17.278], [9.985, 5.837, 23.138], [8.896, 5.831, 19.548], [7.615, 9.542, 17.734], [8.848, 2.427, 19.455], [1.927, 9.333, 23.186], [4.732, 9.325, 23.135], [2.246, 4.078, 21.362], [10.026, 4.089, 21.175], [3.595, 9.055, 19.414], [3.69, 4.077, 17.69], [1.928, 5.828, 23.18], [7.501, 0.579, 21.374], [6.027, 0.576, 22.762], [7.173, 9.33, 23.191], [-0.211, 4.056, 19.115], [10.032, 0.58, 21.178], [2.203, 9.31, 16.258], [9.977, 2.341, 23.129], [2.251, 0.578, 21.37], [6.218, 5.891, 19.391], [4.782, 7.57, 21.177], [7.504, 7.583, 21.381], [2.454, 2.31, 17.794], [1.723, 7.65, 18.065], [4.267, 4.906, 15.02], [4.775, 4.075, 21.169], [1.921, 2.332, 23.18], [3.684, 2.328, 19.523], [5.044, 0.596, 19.062], [8.911, 9.274, 19.336], [2.418, 5.709, 17.893], [10.034, 7.594, 21.186], [9.078, 4.161, 17.431], [7.498, 4.084, 21.368], [3.366, 5.827, 21.652], [7.168, 2.33, 23.18], [8.616, 5.833, 21.665], [0.778, 4.082, 22.758], [7.649, 5.802, 17.922], [4.781, 0.572, 21.174], [0.902, 9.597, 19.077], [4.73, 5.821, 23.13], [5.126, 7.547, 19.04], [8.934, 0.794, 17.473], [-0.111, 7.569, 19.046], [4.989, 6.683, 15.414], [4.726, 2.328, 23.127], [4.422, 2.646, 13.281], [9.349, 7.07, 17.341], [0.784, 7.583, 22.768], [0.778, 0.582, 22.763], [0.908, 5.759, 19.312], [3.367, 9.329, 21.657], [7.173, 5.826, 23.189], [8.611, 2.333, 21.655], [3.674, 5.899, 19.536], [9.983, 9.341, 23.149], [3.362, 2.329, 21.651], [6.112, 9.356, 19.261], [6.37, 0.623, 17.415], [6.169, 2.287, 19.238], [7.536, 2.388, 17.618], [6.718, 7.631, 17.493], [6.024, 4.077, 22.757], [-0.241, 0.798, 19.023], [8.62, 9.333, 21.669], [2.252, 7.581, 21.373], [5.071, 4.069, 19.119], [3.395, 0.426, 17.86], [8.986, 5.175, 14.512], [-0.16, 0.126, 15.651], [3.222, 7.398, 14.38], [1.195, 4.014, 17.52], [8.51, 9.421, 15.931], [7.424, 4.293, 14.624], [2.921, 2.359, 15.771], [2.385, 9.382, 18.075], [6.506, 4.147, 17.688], [6.503, 8.022, 14.627], [0.228, 8.414, 14.933], [1.461, 6.11, 15.959], [0.024, 2.27, 14.718], [0.972, 2.377, 19.404], [0.044, 4.304, 15.723], [3.502, 3.408, 14.564], [8.506, 8.563, 12.933], [8.757, 7.43, 15.22], [1.85, 4.002, 13.851], [4.166, 6.97, 17.184], [6.821, 5.682, 15.644], [2.414, 6.052, 12.416], [1.794, 7.785, 15.406]]}, "notes_on_the_results": {"known_limit": "Where our DFT code holds a lanthanide's 4f shell in the core, it uses pslibrary's PAW files with an added f projector. That projector was set by agreement with VASP, so a repeat in VASP isn't wholly independent. "}, "run_times": ["melt and quench of 2 cells with the learned potential PET-MAD, 64 runs (166 atoms): 2,345 to 5,804 s each on 4 vCPUs (AMD EPYC, Intel Xeon).", "r²SCAN relaxation in our DFT code, 127 runs (166 atoms): 104 to 1,293 s each on 16 vCPUs (AMD EPYC, Intel Xeon).", "HSE06 single point in our DFT code, 4 runs (166 atoms): 643 to 992 s each on 16 vCPUs (AMD EPYC)."]}